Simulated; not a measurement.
{"formula": "Rb3U3Ge2O13", "space_group": "P-62c", "property": "band gap", "method": {"name": "HSE06, without phonons or spin–orbit coupling", "program": "dft", "known_error": "We have no test on such magnets, and in our tests on four magnetic dioxides of actinides HSE06 missed the measured gap by 0.3 eV on average."}, "notes": ["Spin–orbit coupling, which is left out, splits a partly filled f shell, and may change this gap markedly.", "The remaining notes are on the crystal's structure and ground state.", "The ground state's moments on uranium are the spins alone, without the orbital moments that spin–orbit coupling brings. The real moments on uranium, and their order, may be quite different, or they may vanish.", "r²SCAN+U can choose the wrong magnetic order, or give one to a crystal that really has none."], "caution": "The crystal's structure or ground state is in some doubt; see the notes after the results.", "values": {"band_gap_eV": 3.85, "gap_type": "direct", "valence_top_at": "Γ", "conduction_bottom_at": "Γ", "least_direct_gap_eV": 3.85, "band_gap_with_spin_orbit_eV": null, "sizes_of_the_largest_moments_within_atomic_spheres_μB": {"U": 0.89}}, "structure": {"cell": {"a": 9.844, "c": 8.46}, "sites": [["Rb", "6h", 0.4159, 0.028, 0.25], ["U", "6g", 0.7615, 0, 0], ["Ge", "4f", "1/3", "2/3", 0.043], ["O", "2c", "1/3", "2/3", 0.25], ["O", "6g", 0.1852, 0, 0], ["O", "6h", 0.0127, 0.7596, 0.25], ["O", "12i", 0.1776, 0.6875, 0.5222]], "relaxed_in": "r²SCAN+U (U = 1 eV on uranium)", "starting_structure": "a measured one from the Crystallography Open Database"}, "ground_state": {"method": "r²SCAN+U", "program": "dft", "energy_above_hull_meV_per_atom": 0, "band_gap_eV": 2.45, "band_gap_with_spin_orbit_eV": 2.06, "magnetic_order": "antiferromagnetic"}, "notes_on_the_results": {"notes": ["The valence bands are as high at L, to within 0.01 eV.", "HSE06 with spin–orbit coupling isn't set up here for magnets. The change that the coupling makes in r²SCAN+U would leave a gap of 3.46 eV, but what it does to this partly filled shell there needn't hold in HSE06.", "The remaining notes are on the crystal's structure and ground state.", "The ground state's band edges weren't searched for again with spin–orbit coupling, so its gap with that may be too wide."]}, "run_times": {"this_property": ["HSE06 single point with band energies, 2 runs (42 atoms, 12 k-points, bands at 3 k-points, spin-polarised): 11 min each on 32 vCPUs (AMD EPYC).", "PBEsol+U single point, 2 runs (42 atoms, 2×2×2 k-mesh, spin-polarised): 94 to 98 s each on 4 vCPUs (AMD EPYC).", "PBEsol+U search for the lowest filling of the orbitals (42 atoms, 2×2×2 k-mesh, spin-polarised, light settings): 1.8 min on 4 vCPUs (AMD EPYC).", "Together these used 12 vCPU-hours."]}}